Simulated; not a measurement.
{"formula": "LiPrO2", "space_group": "P2_1/c", "property": "dielectric response", "method": {"name": "r²SCAN perturbation theory, at 0 K", "program": "our DFT code", "known_error": "In our tests against measurements, in r²SCAN, electronic permittivities of main-group and closed-shell compounds were typically 4% too high (65 crystals), and static ones under 20 were 4% off (85, mostly measured at room temperature); in oxides with 4f in the core, three electronic ones were within 7% and four static ones under 30 were 1 to 22% off."}, "notes": ["The indices and the reflectance, at normal incidence, hold well below the gap and above the vibrations, and the polarisability is by Clausius and Mossotti's relation. A single permittivity is a mean over directions, and the single index and the reflectance follow from the mean electronic permittivity. The principal indices are listed lowest first, and the birefringence is their spread.", "Tensors have x along a and y in the plane of a and b, and a Born tensor is that of the atom at its site's listed position, with a row for each direction of the field. An element's sites are numbered in the structure's order.", "The listed frequencies are harmonic, at Γ and transverse, with each degenerate set given once. Stability away from Γ wasn't calculated.", "The remaining notes are on the crystal's structure and ground state.", "Pr is calculated as trivalent, with its 4f electrons held in the core, so their moment and levels are left out. Its PAW file is pslibrary's, regenerated with an added f projector that was set by agreement with VASP.", "Pr's filled 4f level can really lie above the anions' bands, and narrow the gap greatly.", "The gap in r²SCAN is usually too narrow, unless a real 4f level lies inside it."], "caution": "The crystal's structure or ground state is in some doubt; see the notes after the results.", "values": {"static_permittivity": 16.9, "electronic_permittivity": 4.13, "ionic_permittivity": 12.7, "refractive_index": 2.03, "principal_refractive_indices": [2.018, 2.03, 2.048], "birefringence": 0.03, "reflectance_below_the_gap": 0.116, "electronic_polarisability_Å3_per_formula_unit": 6.2, "static_permittivity_tensor": [[17.0, 0, 1.5], [0, 15.1, 0], [1.5, 0, 18.6]], "electronic_permittivity_tensor": [[4.1, 0, 0.02], [0, 4.19, 0], [0.02, 0, 4.09]], "born_charges_e": [{"site": "Li", "mean": 1.0, "tensor": [[1.04, 0.03, 0.04], [0.07, 0.94, -0.03], [0.03, -0.05, 1.02]]}, {"site": "Pr", "mean": 3.91, "tensor": [[3.86, -0.22, 0.05], [0.05, 4.06, 0.08], [0.08, 0.2, 3.82]]}, {"site": "O1", "mean": -2.44, "tensor": [[-2.65, -0.57, -0.1], [-0.69, -2.38, 0.34], [-0.1, 0.28, -2.28]]}, {"site": "O2", "mean": -2.48, "tensor": [[-2.25, 0, 0.01], [0.01, -2.62, -0.16], [-0.01, -0.21, -2.56]]}], "infrared_active_frequencies_cm-1": [110, 143, 182, 204, 229, 245, 258, 266, 279, 287, 302, 346, 358, 378, 430, 448, 463, 513, 521, 563, 574], "permittivity_that_each_adds": [0.03, 0.0, 0.5, 0.63, 0.0, 2.55, 2.74, 2.93, 1.84, 0.36, 0.09, 0.12, 0.05, 0.05, 0.29, 0.07, 0.08, 0.0, 0.12, 0.27, 0.02], "other_optical_frequencies_cm-1": [115, 123, 130, 130, 158, 159, 211, 255, 260, 282, 296, 307, 347, 353, 365, 370, 415, 439, 448, 472, 482, 526, 569, 580], "highest_polar_longitudinal_frequency_cm-1": 667}, "structure": {"cell": {"a": 5.813, "b": 6.146, "c": 5.827, "beta": 102.26}, "sites": [["Li", "4e", 0.1638, 0.1418, 0.1888], ["Pr", "4e", 0.2989, 0.57, 0.1984], ["O", "4e", 0.0733, 0.6305, 0.7961], ["O", "4e", 0.4084, 0.2386, 0.9838]], "relaxed_in": "r²SCAN", "starting_structure": "a calculated one from the Materials Project"}, "ground_state": {"method": "r²SCAN", "program": "our DFT code", "energy_above_hull_meV_per_atom": 0, "magnetic_order_without_4f_moments": "none"}, "notes_on_the_results": {"notes": ["Of the 12.7 that the ions add to the mean permittivity, 2.93 comes from the vibration at 266 cm⁻¹ (kinetic energy 73% O and 21% Pr), 2.74 from that at 258 cm⁻¹ (76% O and 17% Pr) and 2.55 from that at 245 cm⁻¹ (88% O and 10% Pr). The lowest vibration that adds 0.1 or more is at 182 cm⁻¹ (76% Pr and 22% Li), and adds 0.50. The polar vibrations' mean frequency, weighted by what each adds and taken over inverse squares, is 259 cm⁻¹.", "The lowest optical vibration's kinetic energy is 96% Pr, and the highest one's 70% Li and 28% O.", "The structure's symmetry forbids piezoelectricity.", "The remaining notes are on the crystal's structure and ground state.", "Learned potentials relaxed some other structures of this formula and put them higher, and DFT didn't calculate them, so one may still be lower."]}, "run_times": {"this_property": ["Our DFT code, r²SCAN DFPT Γ-point phonons, permittivity and Born charges with their ground state (16 atoms, 48 k-points, 4×4×4 k-mesh for the field's response in a reduced basis, 128-point k-mesh for the sum of the electric susceptibility): 4.5 min on 16 vCPUs (AMD EPYC)."]}}